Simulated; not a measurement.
{"formula": "SrMnRhP2", "space_group": "I-4m2", "property": "electric field gradients and quadrupole couplings", "method": {"name": "r²SCAN", "program": "dft", "known_error": "In our tests on 74 crystals, none a known magnet or with a U, 83 quadrupole couplings lay typically 10% from the measured ones, but small ones can be far off, and in four salts with nearly degenerate d orbitals Fe's Mössbauer splittings were mostly 1.6 to 3 times too large."}, "notes": ["The gradients are for atoms at rest. Vzz is the tensor's principal value of largest size. A coupling is the size of eQVzz/h, for the isotope's tabulated quadrupole moment Q (Stone, IAEA, INDC(NDS)-0833, 2021).", "The remaining notes are on the crystal's structure and ground state.", "r²SCAN can give a metal moments that are too large, or that the real one lacks, and can choose the wrong order."], "caution": "Some of these results are doubtful; see the notes after them.", "structure": {"cell": {"a": 3.949, "c": 11.852}, "sites": [["Sr", "2a", 0, 0, 0], ["Mn", "2c", 0, 0.5, 0.25], ["Rh", "2d", 0, 0.5, 0.75], ["P", "4e", 0, 0, 0.3581]], "relaxed_in": "r²SCAN", "starting_structure": "a calculated one from the Open Quantum Materials Database"}, "values": {"sites": {"Sr": {"Vzz_1e21_V_per_m2": -2.01, "asymmetry": 0.0, "isotope": "87Sr", "quadrupole_coupling_size_MHz": 14.8, "highest_NQR_line_MHz": 2.47}, "Mn": {"Vzz_1e21_V_per_m2": 1.57, "asymmetry": 0.09, "Vzz_axis": "along c", "isotope": "55Mn", "quadrupole_coupling_size_MHz": 12.6, "highest_NQR_line_MHz": 3.76}, "Rh": {"Vzz_1e21_V_per_m2": 4.26, "asymmetry": 0.46}, "P": {"Vzz_1e21_V_per_m2": -3.63, "asymmetry": 0.88}}}, "ground_state": {"method": "r²SCAN", "program": "dft", "energy_above_hull_meV_per_atom": 74, "magnetic_order": "antiferromagnetic"}, "notes_on_the_results": {"notes": ["By Löwdin's projections, Mn's d orbitals hold 5.74 electrons, and dxy + dx²−y² − (dxz + dyz)/2 − dz² is −0.05, with z along the axis of Vzz. These counts move charge from anions to cations, so they compare only between sites with like neighbours, and to about 0.03 electron. A positive imbalance makes Vzz more positive, but uneven p orbitals, which aren't counted, often outweigh it.", "At Sr, Rh and P, a coarser mesh of k-points may change the gradient by up to a quarter, or by 0.04 × 10²¹ V/m² where it is small.", "The gradients are those of the magnetic state, whose order, uneven filling of the orbitals or slight distortion can give a site a gradient or an asymmetry that the structure's symmetry forbids. Where it makes a site's atoms differ, the largest is given. Vzz runs from −3.63 to −3.11 at P. An NQR line leaves out the hyperfine field of that order, which would split it.", "Where the asymmetry is near 1, Vzz's sign and axis say little.", "The remaining notes are on the crystal's structure and ground state.", "In its magnetic order, a distortion strains the crystal by up to 0.6% and shifts atoms by up to 0.02 Å, which is averaged out in the structure that is given."]}, "run_times": {"this_property": ["r²SCAN single point with electric field gradients, 2 runs (10 atoms, spin-polarised): 75 s (1,120 k-points) and 2.0 min (2,304 k-points) on 16 vCPUs (AMD EPYC).", "r²SCAN single point (10 atoms, 525 k-points, spin-polarised): 47 s on 16 vCPUs (AMD EPYC).", "Together these used 64 vCPU-minutes."]}}